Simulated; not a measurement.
{"formula": "Nd2Te5", "space_group": "Cmcm", "property": "optical response and colour of a metal", "method": {"name": "r²SCAN+rVV10", "program": "our DFT code", "known_error": "In our tests on 21 metals, its reflectance near 633 nm missed the measured one by 4 percentage points in the median, but by 19 to 28 in copper, TiN and AuAl₂, and in an earlier test by 38 in VN."}, "notes": ["The spectrum is that of independent particles, without local fields or spin–orbit coupling. The free electrons' damping isn't calculated, but taken as 0.1 eV. The transitions between bands are smeared by 0.1 eV, and their lifetimes, which would smooth peaks and dips, are left out.", "The lowest plasmon is taken as the first energy at which ε₁ rises through zero with an ε₂ under 2, or under 5 if that zero is sharp. The strongest peak of energy loss can lie far higher.", "The remaining notes are on the crystal's structure and ground state.", "Nd is calculated as trivalent, with its 4f electrons held in the core, so their moment and levels are left out. Its PAW file is pslibrary's, regenerated with an added f projector that was set by agreement with VASP.", "The ground state's values with spin–orbit coupling are our DFT code's without it, plus the changes that VASP finds in r²SCAN, since our DFT code can't add it with our PAW files that hold 4f electrons in the core."], "values": {"unscreened_plasma_energy_of_free_electrons_eV": 5.53, "least_unscreened_plasma_energy_over_polarisations_eV": 0.11, "polarisation_of_plasmon_and_onset": "along a", "lowest_plasmon_eV": 2.22, "interband_onset_eV": null, "width_of_clear_window_above_plasmon_eV": 0.0, "reflectance_percent": {"450 nm": 34, "550 nm": 25, "633 nm": 52, "650 nm": 55}, "permittivity_at_633_nm": {"ε1": 0.94, "ε2": 3.1}, "dip_in_reflectance": {"wavelength_nm": 540, "reflectance_percent": 24}, "interband_ε2": {"0.5 eV": 27, "0.75 eV": 12, "1 eV": 6.1, "1.25 eV": 4.1, "1.5 eV": 3.2, "2 eV": 2.7, "3 eV": 7.4, "5 eV": 10}, "colour_CIELAB": {"L*": 63, "a*": 22, "b*": -2, "C*": 22}, "sunlight_absorbed_by_an_opaque_piece_percent": 46, "daylight_through_a_10_nm_film_percent": 59, "width_of_hyperbolic_range_eV": 1.72, "absorption_of_a_small_sphere_in_water_um2_per_um3": {"400 to 700 nm": 21, "700 to 1350 nm": 3.7}, "mean_interband_ε2_from_800_to_2500_nm": 9.4}, "structure": {"cell": {"a": 4.436, "b": 44.608, "c": 4.393}, "sites": [["Nd", "4c", 0, 0.0986, 0.25], ["Nd", "4c", 0, 0.307, 0.25], ["Te", "4c", 0, 0.1731, 0.25], ["Te", "4c", 0, 0.3797, 0.25], ["Te", "4c", 0, 0.5421, 0.25], ["Te", "4c", 0, 0.7501, 0.25], ["Te", "4c", 0, 0.9581, 0.25]], "relaxed_in": "r²SCAN+rVV10", "starting_structure": "a measured one from the Crystallography Open Database"}, "ground_state": {"method": "r²SCAN+rVV10", "program": "our DFT code", "energy_above_hull_meV_per_atom": 1, "magnetic_order_without_4f_moments": "none"}, "notes_on_the_results": {"notes": ["A reflectance is a flat surface's at normal incidence, and the colour is that of its mirror reflection in daylight. They and ε are means over polarisations. The film is free-standing, and the sunlight is AM1.5G. The sphere is far smaller than the wavelength, and a value for a range is a mean over photon energy. The dip is the lowest clear local minimum from 390 to 750 nm, and its place is only rough.", "The crystal is so anisotropic that the film is calculated from the whole tensor of ε, and not from its mean. The film's value is the daylight that passes through flat grains which are much wider than the wavelength, averaged over all their orientations, for unpolarised light that falls face on. A single crystal 10 nm thick would pass 55 to 67%, depending on its orientation. A film whose grains are far smaller than its thickness would pass 60%, by Bruggeman's effective medium. We haven't tested either model of the grains against a measured film, and grains of a size between them can give a value outside both.", "The free electrons' plasma energy is 5.53 eV (6.8 along a, 0.1 along b and 6.7 along c). The plasmon is given for light polarised along a, where the crystal conducts best. With the transitions between bands, the lowest plasmon lies at 2.22 eV, where that polarisation's ε₁ rises through zero and ε₂, with the free electrons' part, is 3.4. With such a loss a zero counts only if its width is under a fifth of its energy, and this one's width is 0.37 eV. By axis, the lowest plasmons are: 2.22 eV along a, none under 8 eV along b and 2.21 eV along c.", "Up to 8 eV, the mean ε₂ of the transitions between bands has local peaks of 28 at 0.5 eV and 12 at 4.1 eV. For light polarised along a, the ε₂ of the transitions between bands is already over 1 at 0.3 eV, the lowest energy that is looked at, so no onset is given. It is over 1 at the plasmon, so no clear window, in which it would stay under 1, opens there.", "At 633 nm, by axis, ε is −4.5 + 3.6i along a, 12 + 2.4i along b and −4.4 + 3.4i along c. Depending on the polarisation, it reflects 62% along a, 31% along b and 62% along c, a contrast of 32 points by the unrounded values.", "Between 0.5 and 5 eV, a small sphere of it in water absorbs with its most prominent peak at 2.03 eV, where its cross-section for each volume is 44 μm² per μm³ and ε is −3.1 + 3.2i for the polarisation that absorbs most. The sphere's plasmon needs ε₁ near −3.5 and a small ε₂.", "From 0.3 eV, the lowest energy that is looked at, to 2.02 eV the crystal is hyperbolic: ε₁ is negative for one polarisation and positive for another, and in both larger in size than ε₂. The loss matters least at 1.04 eV, where ε is −41 + 12i along a, 10 + 1.4i along b and −40 + 12i along c. Its upper end is set by the negative ε₁, and just beyond it ε is −3.1 + 3.2i along c.", "Local fields would change ε most for light polarised perpendicular to its layers. The 4f electrons of Nd are held in the core, so every transition from or to them is missing."]}, "run_times": {"this_property": ["Our DFT code, r²SCAN+rVV10 single point with independent-particle optics (14 atoms, 130 k-points, 137 empty bands): 36 min on 16 vCPUs (AMD EPYC)."]}}